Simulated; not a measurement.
{"material": "amorphous SiO₂/largely crystalline HfO₂ with an oxide layer of 75% V and 25% Lu", "family": "dipole layers between amorphous silica and largely crystalline hafnia", "design": {"dopant": "Lu", "codopant": "V", "share": 75}, "added_cations_1e14_per_cm2": {"Lu": 1.81, "V": 5.44}, "method": "Learned potentials made this structure. NEP89 quenched the two films, and PET-MAD relaxed them, and then, with every mass set to 25 u, melted the middle of the stack at 5000 K, held it at 3200 K for 4.5 ps, cooled it to 1400 K in 9 ps and then to 100 K, and relaxed it. r²SCAN at 500 eV (PAW, Γ point, dipole correction) then relaxed it for up to 12 steps, towards 0.12 eV/Å. Atoms tagged 0 stayed where the potentials put them, and those tagged 2 moved as one body. The undoped stacks' and crystalline oxides' values were calculated beforehand in the DFT code, with the same PAW files. A threshold shift is the vacuum step of a blank, which is the same stack with a layer of HfO₂, less this stack's.", "check_against_measurements": "This method missed its check: for six elements, differences between mean shifts were 0.32 V off, where 0.25 was allowed and predicting no change gives 0.44. That supports a large change's direction, and not its size. The other quantities are unchecked. No measured shift was compared for Lu. No measured shift was compared for V.", "limits": "There is no silicon channel, gate metal or fixed charge, and the layer was put at the interface by hand. The potentials have no explicit long-range electrostatics. PET-MAD's energies favour large dipoles more than r²SCAN's do, so it probably exaggerates differences between layers. The slab's free faces can set its gap. The melt's height is fixed by an assumed volume for each oxide, which the added thickness mostly repeats.", "note": "This is one small glass. Its step scatters from glass to glass by 0.6 to 1.2 V, depending on the layer, so only the mean of many is a prediction. A state's shares are as the DFT code divides it among the atoms, and another division would give other shares.", "zero_of_the_shifts": "The blank only adds HfO₂ to HfO₂, which should shift nothing, yet its vacuum step lies 0.26 ± 0.05 V from that of the stack with no layer, for an unknown cause. So the zero of these shifts is unsure by about that much, and those from the blank were mostly more negative than the measured ones. This layer's mean shift is negative from the blank and positive from the stack with no layer, so the calculation doesn't show which way it moves a threshold.", "threshold_shift_of_all_cells_V": {"mean": -0.112, "standard_error": 0.066, "cells": 127, "mean_from_the_stack_with_no_layer": 0.15}, "r2SCAN": {"vacuum_step_hafnia_less_silica_eV": -2.363, "slab_gap_eV": 2.147, "highest_filled_state_shares": {"O": 0.9, "Si": 0.04, "Hf": 0.0, "Lu": 0.06, "V": 0.01}, "lowest_empty_state_shares": {"O": 0.23, "Si": 0.0, "Hf": 0.05, "Lu": 0.0, "V": 0.72}, "threshold_shift_V": 0.77, "largest_force_left_eV_per_angstrom": 0.145, "dopants": {"Lu": {"effective_coordination_number": 5.34, "oxygen_bond_angstrom": 2.205, "share_of_its_oxygens_on_Si": 0.6, "share_of_its_oxygens_on_Hf": 0.1}, "V": {"effective_coordination_number": 3.7, "oxygen_bond_angstrom": 1.712, "share_of_its_oxygens_on_Si": 0.17, "share_of_its_oxygens_on_Hf": 0.57}}, "Si_O_Si_bridges": 44, "oxygens_on_one_Si": 8, "O_O_bonds": 0}, "structure_from_the_learned_potentials": {"cell_angstrom": [10.5, 10.5, 30.0], "elements": "O O O Si O Si O Si O O O Si Si O Si O Si O O Si O O O Si Si O O O Si Si O Si O Si O Si O Si O Si O O Si O Si O O O O Si O O O O O O O O O O Si O Si O Si O O O O O Si O O O O O Hf O Hf Hf Hf Hf O O O O Hf O O Hf O O Hf O O Hf O O Hf O O O Hf O O O O Hf O Hf Hf O O O Hf O Hf O Hf O Hf O O Hf O O O O O O O O O O Hf Hf O Hf O Hf O O Hf O O O O O O Lu O V O V O V O O O Lu O O O V O O V O V O", "tags": "00010110010111000001011011011100011010101001101101001010110000110101000111112111221121212222221222112111212122122211121211122221211211212212211211111111111111111111111111", "positions_angstrom": [[5.747, 2.725, 7.732], [1.735, 3.892, 5.763], [0.318, 4.396, 7.91], [6.356, 2.964, 9.224], [6.294, 5.914, 7.592], [5.76, 4.525, 13.57], [1.153, 3.766, 10.194], [0.259, 4.372, 6.282], [9.318, 0.576, 5.502], [8.621, 6.179, 12.386], [5.131, 6.697, 5.496], [0.766, 8.878, 11.928], [0.635, 5.045, 9.355], [1.078, 2.243, 12.476], [8.843, 1.992, 6.162], [10.344, 5.91, 5.879], [7.461, 5.685, 8.694], [9.013, 8.357, 6.142], [1.593, 8.544, 7.866], [6.349, 9.273, 11.318], [6.5, 4.325, 5.541], [5.646, 9.0, 9.888], [10.223, 9.845, 12.605], [5.953, 2.95, 6.143], [1.694, 7.934, 9.35], [5.411, 10.167, 12.327], [3.918, 0.04, 8.728], [9.985, 5.723, 10.301], [10.161, 6.03, 11.914], [4.283, 8.963, 9.058], [9.634, 3.344, 5.672], [9.035, 6.769, 6.344], [1.346, 0.962, 8.534], [1.404, 3.638, 11.814], [3.014, 3.995, 11.861], [6.416, 5.857, 5.963], [0.636, 8.71, 10.293], [2.049, 9.017, 6.383], [7.096, 1.726, 9.936], [10.226, 0.905, 8.565], [7.185, 6.429, 10.087], [4.352, 7.884, 7.835], [3.193, 3.701, 6.491], [1.648, 6.317, 9.201], [7.181, 6.468, 11.708], [0.735, 9.336, 5.526], [3.132, 8.327, 9.991], [6.094, 5.428, 12.274], [9.304, 1.963, 7.731], [4.226, 3.004, 11.508], [8.743, 6.346, 7.916], [9.842, 10.011, 7.838], [0.481, 4.781, 12.526], [4.4, 3.028, 5.578], [7.743, 9.996, 11.008], [3.531, 5.275, 6.972], [5.103, 3.382, 10.189], [0.708, 4.138, 15.524], [7.236, 1.981, 5.827], [2.794, 10.474, 6.49], [9.833, 9.723, 6.238], [7.792, 6.409, 5.388], [8.256, 1.018, 10.851], [8.36, 1.649, 12.344], [3.943, 6.858, 6.598], [9.684, 1.033, 10.082], [7.516, 4.09, 9.011], [8.768, 10.289, 17.232], [2.828, 7.73, 5.785], [3.059, 2.506, 7.614], [2.815, 0.906, 7.843], [3.621, 0.726, 13.952], [9.211, 0.295, 20.225], [8.637, 1.37, 15.085], [3.672, 1.473, 11.366], [2.208, 7.918, 20.939], [0.499, 5.573, 24.182], [2.298, 6.402, 15.922], [9.323, 9.35, 18.909], [0.599, 1.389, 20.457], [2.25, 8.237, 23.077], [7.498, 5.574, 24.182], [7.579, 3.372, 19.502], [9.202, 5.573, 20.23], [7.499, 6.826, 22.598], [5.702, 2.738, 20.894], [9.248, 8.237, 23.08], [4.235, 10.049, 18.967], [7.496, 4.102, 22.794], [5.745, 2.986, 23.084], [0.497, 9.352, 22.794], [9.246, 4.426, 24.609], [7.499, 0.321, 24.188], [7.496, 1.575, 22.606], [9.232, 8.077, 20.899], [0.498, 0.32, 24.188], [5.753, 9.674, 24.609], [2.248, 4.424, 24.611], [4.184, 0.962, 20.634], [7.497, 8.317, 18.862], [7.501, 9.355, 22.79], [5.653, 7.584, 20.882], [7.539, 6.941, 20.427], [3.698, 7.581, 18.852], [5.743, 1.618, 24.56], [2.284, 9.499, 12.282], [2.246, 6.866, 24.549], [9.51, 3.86, 19.035], [5.748, 6.869, 24.551], [3.997, 5.573, 24.18], [5.006, 1.106, 17.438], [3.994, 4.1, 22.791], [9.246, 9.672, 24.612], [9.25, 1.616, 24.56], [0.398, 6.69, 20.438], [9.473, 2.737, 20.902], [5.466, 8.441, 18.069], [2.245, 1.614, 24.562], [2.653, 3.685, 19.301], [5.745, 4.428, 24.606], [2.317, 9.148, 19.154], [2.255, 0.072, 20.638], [5.956, 0.158, 20.912], [2.246, 2.983, 23.086], [0.498, 6.825, 22.596], [3.998, 6.826, 22.596], [2.25, 9.671, 24.607], [3.02, 1.249, 16.743], [9.25, 6.867, 24.554], [0.746, 2.822, 19.024], [2.252, 2.631, 21.034], [0.498, 1.573, 22.604], [2.612, 4.189, 17.394], [5.583, 3.556, 17.781], [9.246, 2.985, 23.085], [3.816, 6.572, 20.537], [3.995, 1.574, 22.604], [5.751, 8.237, 23.077], [7.016, 3.896, 14.31], [4.0, 0.321, 24.187], [4.003, 9.353, 22.793], [4.348, 4.732, 19.946], [7.381, 1.463, 20.43], [0.498, 4.1, 22.794], [3.912, 2.103, 19.022], [4.013, 7.88, 14.414], [5.198, 3.076, 12.845], [6.605, 5.7, 19.129], [6.801, 1.046, 18.498], [10.276, 1.125, 13.584], [8.9, 2.595, 17.461], [3.648, 0.107, 12.503], [5.427, 9.787, 16.742], [8.079, 1.318, 16.729], [5.117, 7.029, 16.706], [1.334, 5.073, 16.641], [0.53, 7.321, 12.368], [0.445, 8.077, 18.96], [0.735, 0.442, 15.443], [6.851, 1.896, 13.917], [6.387, 1.625, 16.019], [4.646, 5.212, 14.51], [0.103, 5.28, 17.97], [4.007, 6.646, 15.397], [6.666, 7.929, 12.125], [1.958, 5.435, 20.259], [5.966, 4.086, 19.251], [2.263, 9.217, 17.036], [1.646, 0.268, 16.81], [0.786, 0.159, 18.527]]}, "structure_after_r2SCAN": {"cell_angstrom": [10.5, 10.5, 30.0], "elements": "O O O Si O Si O Si O O O Si Si O Si O Si O O Si O O O Si Si O O O Si Si O Si O Si O Si O Si O Si O O Si O Si O O O O Si O O O O O O O O O O Si O Si O Si O O O O O Si O O O O O Hf O Hf Hf Hf Hf O O O O Hf O O Hf O O Hf O O Hf O O Hf O O O Hf O O O O Hf O Hf Hf O O O Hf O Hf O Hf O Hf O O Hf O O O O O O O O O O Hf Hf O Hf O Hf O O Hf O O O O O O Lu O V O V O V O O O Lu O O O V O O V O V O", "tags": "00010110010111000001011011011100011010101001101101001010110000110101000111112111221121212222221222112111212122122211121211122221211211212212211211111111111111111111111111", "positions_angstrom": [[5.747, 2.725, 7.732], [1.735, 3.892, 5.763], [0.318, 4.396, 7.91], [6.367, 2.957, 9.207], [6.294, 5.914, 7.592], [5.812, 4.195, 13.526], [1.185, 3.758, 10.169], [0.259, 4.372, 6.282], [9.318, 0.576, 5.502], [8.692, 6.194, 12.411], [5.131, 6.697, 5.496], [0.788, 8.867, 11.93], [0.662, 5.042, 9.346], [1.055, 2.16, 12.38], [8.843, 1.992, 6.162], [10.344, 5.91, 5.879], [7.461, 5.685, 8.694], [9.013, 8.357, 6.142], [1.593, 8.544, 7.866], [6.37, 9.206, 11.3], [6.5, 4.325, 5.541], [5.643, 8.975, 9.885], [10.277, 9.885, 12.559], [5.953, 2.95, 6.143], [1.707, 7.928, 9.346], [5.458, 10.15, 12.317], [3.918, 0.04, 8.728], [10.027, 5.72, 10.313], [10.226, 6.019, 11.921], [4.281, 8.964, 9.046], [9.634, 3.344, 5.672], [9.035, 6.769, 6.344], [1.346, 0.962, 8.534], [1.407, 3.574, 11.782], [3.03, 3.884, 11.856], [6.416, 5.857, 5.963], [0.654, 8.69, 10.299], [2.049, 9.017, 6.383], [7.074, 1.712, 9.95], [10.226, 0.905, 8.565], [7.191, 6.362, 10.132], [4.352, 7.884, 7.835], [3.193, 3.701, 6.491], [1.676, 6.312, 9.187], [7.227, 6.395, 11.758], [0.735, 9.336, 5.526], [3.144, 8.327, 9.991], [6.27, 5.29, 12.434], [9.304, 1.963, 7.731], [4.212, 2.918, 11.375], [8.743, 6.346, 7.916], [9.842, 10.011, 7.838], [0.531, 4.747, 12.517], [4.4, 3.028, 5.578], [7.755, 9.939, 10.983], [3.531, 5.275, 6.972], [5.055, 3.392, 10.082], [0.393, 2.936, 15.136], [7.236, 1.981, 5.827], [2.794, 10.474, 6.49], [9.833, 9.723, 6.238], [7.792, 6.409, 5.388], [8.25, 0.977, 10.835], [8.323, 1.582, 12.338], [3.943, 6.858, 6.598], [9.673, 1.019, 10.075], [7.516, 4.09, 9.011], [8.42, 9.437, 16.986], [2.828, 7.73, 5.785], [3.059, 2.506, 7.614], [2.815, 0.906, 7.843], [3.692, 0.774, 13.86], [8.843, -0.57, 20.002], [8.363, 0.669, 14.906], [3.655, 1.378, 11.222], [1.851, 7.068, 20.748], [0.142, 4.691, 23.981], [1.88, 5.357, 15.622], [8.962, 8.516, 18.657], [0.228, 0.538, 20.249], [1.893, 7.356, 22.876], [7.141, 4.692, 23.981], [7.226, 2.533, 19.326], [8.887, 4.771, 19.904], [7.142, 5.944, 22.398], [5.344, 1.904, 20.7], [8.891, 7.355, 22.879], [3.863, 9.241, 18.758], [7.14, 3.22, 22.593], [5.388, 2.104, 22.883], [0.14, 8.47, 22.594], [8.89, 3.544, 24.408], [7.143, -0.56, 23.987], [7.139, 0.693, 22.406], [8.877, 7.222, 20.723], [0.141, -0.561, 23.988], [5.396, 8.792, 24.409], [1.891, 3.542, 24.411], [3.816, 0.134, 20.415], [7.139, 7.486, 18.662], [7.144, 8.473, 22.59], [5.299, 6.736, 20.689], [7.184, 6.114, 20.208], [3.348, 6.78, 18.682], [5.386, 0.736, 24.36], [2.338, 9.448, 12.304], [1.889, 5.984, 24.349], [9.15, 3.02, 18.793], [5.391, 5.987, 24.351], [3.64, 4.692, 23.979], [4.696, 0.334, 17.212], [3.638, 3.218, 22.591], [8.889, 8.791, 24.412], [8.893, 0.734, 24.36], [0.046, 5.897, 20.269], [9.106, 1.868, 20.706], [5.101, 7.683, 17.884], [1.888, 0.732, 24.362], [2.282, 2.847, 19.093], [5.388, 3.546, 24.405], [1.957, 8.321, 18.939], [1.89, -0.779, 20.444], [5.587, -0.673, 20.713], [1.889, 2.101, 22.886], [0.141, 5.943, 22.396], [3.641, 5.944, 22.396], [1.894, 8.79, 24.406], [2.703, 0.42, 16.566], [8.894, 5.985, 24.353], [0.381, 1.996, 18.851], [1.912, 1.779, 20.822], [0.141, 0.692, 22.404], [2.197, 3.218, 17.145], [5.258, 2.733, 17.574], [8.889, 2.104, 22.885], [3.457, 5.735, 20.325], [3.638, 0.693, 22.404], [5.394, 7.356, 22.877], [6.891, 3.415, 14.388], [3.643, -0.561, 23.987], [3.646, 8.472, 22.593], [3.97, 3.897, 19.732], [7.032, 0.608, 20.217], [0.141, 3.219, 22.594], [3.595, 1.307, 18.82], [3.442, 7.21, 14.325], [5.296, 2.874, 12.601], [6.244, 4.836, 18.972], [6.446, 0.201, 18.307], [10.202, 1.165, 13.619], [8.57, 1.719, 17.3], [3.651, 0.09, 12.428], [5.106, 9.009, 16.542], [7.762, 0.483, 16.494], [4.645, 6.297, 16.543], [0.945, 3.991, 16.264], [0.59, 7.31, 12.387], [0.083, 7.253, 18.762], [0.422, -0.221, 15.282], [6.627, 1.425, 13.759], [6.094, 0.853, 15.805], [4.505, 4.707, 14.33], [-0.319, 4.262, 17.478], [3.573, 5.919, 15.214], [6.636, 7.854, 12.124], [1.565, 4.618, 19.963], [5.603, 3.224, 19.07], [1.869, 8.391, 16.83], [1.306, -0.52, 16.624], [0.43, -0.641, 18.339]]}, "run_times": ["melt and quench of 2 cells with the learned potential PET-MAD, 64 runs (170 atoms): 2,165 to 5,495 s each on 4 vCPUs (AMD EPYC, Intel Xeon).", "r²SCAN relaxation, 128 runs (170 atoms): 115 to 897 s each on 16 vCPUs (AMD EPYC, Intel Xeon).", "HSE06 single point, 4 runs (170 atoms): 672 to 1,406 s each on 16 vCPUs (AMD EPYC, Intel Xeon)."]}